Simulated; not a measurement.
{"formula": "P", "space_group": "C2/m", "property": "relaxed structure and formation energy", "method": {"name": "r²SCAN+rVV10", "program": "dft", "known_error": "On crystals of molecules or chains in our tests, it missed measured formation enthalpies by 0.07 eV per atom and volumes by 3% on average."}, "notes": ["A learned potential took the relaxation's first steps, and DFT finished it. No distortion of lower symmetry was looked for, except any that an order of spins or orbitals brings, so the crystal may be unstable against one.", "The hull is built from a list of measured and predicted phases of these elements, in the same method. Most of those were relaxed by a learned potential and then loosely by DFT, which in a few left the potential's cell as it was.", "A label such as P1 counts that element's sites, in the structure's order.", "In a crystal of molecules, the gap in r²SCAN+rVV10 was typically 35 to 45% narrower than by G₀W₀ in our tests."], "values": {"formation_energy_eV_per_atom": 0.167, "energy_above_hull_meV_per_atom": 171, "cohesive_energy_eV_per_atom": 3.38, "band_gap_eV": 2.82, "gap_is_direct": false, "least_direct_gap_eV": 3.17, "density_g_per_cm3": 1.99, "volume_Å3_per_atom": 25.87, "magnetic_order": "none", "dimensions_of_bonding": 0, "is_polar": false, "nearest_neighbours_Å": {"P–P": 2.19}, "neighbours": {"P1": "3 P (1 at 2.19 and 2 at 2.20 Å)", "P2": "3 P (1 at 2.19 and 2 at 2.20 Å)", "P3": "3 P (1 at 2.19 and 2 at 2.20 Å)"}}, "measured": ["Measured on P (bulk phosphorene (black phosphorus)): band gap 0.3 eV (298 K, bulk).", "Measured on P (black phosphorus, Cmce): band gap 0.31 eV (single crystal, literature experiment).", "Measured on P (black phosphorus): band gap 0.3 eV (multilayer).", "Measured on P (A17, Cmce): band gap 0.3 eV.", "Measured on P (black phosphorus, Cmce): band gap 0.3 eV (direct).", "Measured on P (white, I-43m): cohesive energy 75.18 kcal/mol (atomisation enthalpy at 298 K).", "Measured on P (phase not stated): cohesive energy 316 kJ/mol (atomisation enthalpy).", "Measured on P (phase not stated): cohesive energy 3.43 eV per atom (298 K).", "Measured on P (P4 molecular solid): density 1.82 g/cm³ (298 K).", "Measured on P (phase not stated): density 1.82 g/cm³ (300 K).", "Measured on P (white, I-43m): density 1.828 g/cm³ (293 K).", "Measured on P (red): formation enthalpy -18 kJ/mol (relative to white P).", "Measured on P (red): formation enthalpy -18.4 kJ/mol (298 K, relative to white phosphorus).", "Measured on P (red): formation enthalpy -17.6 kJ/mol (298.15 K).", "Measured on P (Cmce): volume 19.03 Å³/atom (293 K, diffraction)."], "structure": {"cell": {"a": 9.238, "b": 8.265, "c": 5.422, "beta": 90.28}, "sites": [["P", "4i", 0.1488, 0, 0.2559], ["P", "4i", 0.2837, 0, 0.9244], ["P", "8j", 0.1452, 0.3674, 0.7457]], "relaxed_in": "r²SCAN+rVV10", "before_relaxation": {"source": "a calculated one from the Materials Project", "space_group": "C2/m", "cell": {"a": 9.656, "b": 8.585, "c": 5.581, "beta": 90.24}, "sites": [["P", "4i", 0.1568, 0, 0.249], ["P", "4i", 0.285, 0, 0.928], ["P", "8j", 0.1474, 0.3729, 0.7535]]}}, "notes_on_the_results": {"notes": ["The strongest bonds, judged by their lengths, form separate P₄ groups, and the shortest contact between those is P–P at 3.43 Å.", "The formation energy is relative to black P (measured enthalpies start from red P or else from white P, which lies higher).", "The crystal lies 171 meV per atom above another structure of this formula, in space group P2/c, whose strongest bonds, judged by their lengths, form layers. That structure has a formation energy of −0.005 eV per atom and 22.1 Å³ per atom, and is listed with 84 atoms in its primitive cell. On its own mesh of k-points, that structure's gap is 1.6 eV in r²SCAN+rVV10. The Materials Project or the COD lists a sample in that space group.", "No moments survive from a start with parallel spins.", "The band gap is indirect, from the zone-boundary point k = (0.5, 0.5, −0.5) to Γ. The least direct gap lies at a point near k = (0.23, 0, −0.1). Here k is in the reciprocal axes of the conventional cell."]}, "run_times": {"relaxation_and_ground_state": ["r²SCAN+rVV10 single point (8 atoms, 48 k-points, spin-polarised): 26 s on 4 vCPUs (Intel Xeon).", "r²SCAN+rVV10 relaxation (8 atoms, 48 k-points, 13 steps): 89 s on 4 vCPUs (Intel Xeon).", "r²SCAN+rVV10 relaxation (8 atoms, 180 k-points, 2 steps): 7 s on 16 vCPUs (Intel Xeon).", "r²SCAN+rVV10 single point with band energies (8 atoms, 48 k-points, bands at 106 k-points): 6 s on 16 vCPUs (Intel Xeon).", "r²SCAN+rVV10 single point with band energies (8 atoms, 48 k-points, bands at 53 k-points): 10 s on 4 vCPUs (Intel Xeon).", "Together these used 12 vCPU-minutes."]}}